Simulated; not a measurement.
{"defect": "interstitial O", "place": "0.6 Å into the Si from interface 2, the lower (001) face of Si under Al₂O₃", "stack": "Al₂O₃ on Si(001)", "series": ["interstitial O in a stack of Al₂O₃ on Si(001), by its depth at interface 2, the lower (001) face of Si under Al₂O₃"], "model": "The clean cell has 255 atoms and is 10.9 × 10.9 Å in the plane. It repeats 17 Å of Si and 15 Å of amorphous Al₂O₃, with no vacuum. The cell is a periodic stack of 17 Å of Si(001), at its own r²SCAN lattice in the plane, and 15 Å of amorphous Al₂O₃, of about 3.2 g/cm³. The channel's two faces have 24 Si–O and 4 Si–H bonds, and 2 Si–Si between their own atoms. The film has just enough oxygen to close every shell. The learned potentials NEP89 and PET-MAD melted the film and cooled it over about 110 ps, with restraints that kept the faces' chosen bonds, the layers and a small dipole, and kept it from crystallising. It was chosen from several such quenches for a clean gap and a weak field in the channel, in r²SCAN. r²SCAN made and undid 12 defects in it, to let it settle, and relaxed its atoms and its period. A real interface has many local structures, and this is only one model. The disorder of so small a cell leaves a built-in field of about 0.7 V/nm in the film, in HSE06, which shifts its levels with depth.", "method": "Plane-wave PAW DFT in our DFT code, with waves that fade out about a cutoff of 510 eV and end at 561, the one k-point (¼, ¼, ¼) and 0.01 eV of Gaussian smearing. The meta-GGA r²SCAN and the screened hybrid HSE06 each relaxed all the atoms, at a fixed lattice. The learned potential PET-MAD, which knows no charge, relaxed 166 starts near this site and proposed 25 forms. Rough neutral single points, and then the relaxed states' orbitals, suggested which charges could be stable with the Fermi level between about -1.6 and 2.0 eV on HSE06's scale below. No charge past ±4 was tried, nor past ±2 in a cell that differs from the clean one only by an O atom or an added H. r²SCAN relaxed the likeliest forms, and some that were built by rule, with the charge +1, 0, −1 or −2. In each charge that it held, it also relaxed any new form among the lowest two that another learned potential found from those forms and 32 or more distortions. That search had two rounds, whose starts and forms are counted together, repeats included. The second had more and other distortions, and handed up to twice as many forms to r²SCAN. HSE06 relaxed the lowest of them and further starts, with the charge +1, 0, −1 or −2. Each charge's lowest state was then solved again, in every functional, with a free spin and a search for lower electronic states. A charge counts only if it stays at the defect. Its periodic images are removed by this study's own solution of Komsa and Pasquarello's model, with a Gaussian charge and a fitted dipole between layers of calculated permittivity, lined up at the far atoms. As a check, HSE06 relaxed each state again in a cell of twice the area, without that search. A layer's band edges are calculated apart, in the same functional on a k-mesh, and lined up by the potential at its inner atoms. They are the bulk material's, and lack a thin layer's confinement, though a monolayer's are those of the lone sheet. A crystal's have r²SCAN's shift from spin–orbit coupling, which nothing else has, and a glass's lie in the tails of its bands. No energy has vibrations or temperature.", "known_errors": "Against 10 measured levels of dangling bonds at Si and SiC under SiO₂, HSE06 was 0.58 eV off on average (28% of the gap). That failed our check, as it did no better between like cases than predicting no change. On Si its +1/0 levels were on average 0.31 eV too low (28%), and its 0/−1 levels 0.13 eV too high (12%). On SiC those of a C adatom over a second-layer C, which may not be the measured centre, were 2.01 eV too high (62%). Against 46 measured levels of main-group defects in bulk crystals, placed in the middle of such stacks' channels, HSE06 gave a value for 43, and was 0.13 eV off on average (7% of the gap). That missed our marks, but beat predicting no change between like cases. Against 24 measured levels of transition metals placed likewise, HSE06 was 0.18 eV off on average (13% of the gap). That passed our check. Against 9 measured levels in insulators, which are less surely assigned, HSE06 gave a value for 7, and was 0.54 eV off on average (8% of the insulator's calculated gap), mostly too low. That missed our marks, but beat predicting no change between like cases. Against 36 measured valence offsets at insulators, HSE06 was 0.73 eV off on average (36% of their size), mostly too low. That missed our marks, but beat predicting no change between like cases. HSE06's isotropic hyperfine couplings were a median of 22% from 9 measured ones. That missed our marks, but beat predicting no change between like cases. This stack's HSE06 barrier for holes from Si into amorphous Al₂O₃, as a mean over its interfaces, is 0.44 eV (14%) under the median of 4 laboratories' measurements, which span 0.8 eV. This stack's HSE06 barrier for electrons from the valence edge of Si into amorphous Al₂O₃, as a mean over its interfaces, is 0.74 eV (22%) under the median of 2 laboratories' measurements. A 4×4 k-mesh moved r²SCAN's formation energies of seven defects by up to 0.03 eV (about 1%) in a stack on Si that is 12 Å wide, and a Si vacancy's by 0.18 eV (about 5%) in one of 11 Å. The search for forms had one round unless the method says two, and it can miss a lower one, above all in a glass. After one round, a harder search put some charge over 0.1 eV lower in r²SCAN in 18 of 70 random defects, by 0.55 eV on average (19% of those formation energies) and up to 1.3. After two, a third round did so in 8 of 50 others, by 0.47 eV on average (23% of those formation energies) and up to 1.0. A state with fewer than two unpaired electrons had our DFT code's light search for lower electronic states, and its standard one lowered none of 180 such states. In 139 defects, VASP's r²SCAN levels on the same structures differed by 0.02 eV on average (0.8% of the first layer's HSE06 gap).", "notes": ["In charge −2 the atoms ended in different forms in HSE06 and r²SCAN, so part of their difference is one of structure.", "A cell of twice the area moves HSE06's energy of charge 0 by -0.16 eV and −2 by +0.15 eV, so the values aren't converged to better than that.", "In charge −1 it lies 0.8 Å into the amorphous Al₂O₃ from interface 2, the lower (001) face of Si under Al₂O₃.", "In charge −2 it lies 1.1 Å into the amorphous Al₂O₃ from interface 2, the lower (001) face of Si under Al₂O₃.", "At a level outside the gap of Si, one of the two charges would in time give its carrier to those bands. It stays at the defect here, since this thin cell's gap is wider or its own atoms hold it."], "conventions": "Edges, levels and orbitals count from each functional's own valence edge of Si, where that layer comes nearest to the defect. A formation energy has the Fermi level there, and exchanges atoms with O₂ molecules. Atoms keep their numbers in the clean stack. The near atoms' places count from the defect's centre, with z across the layers. Each is at its periodic image nearest that, so a bond may cross the cell's edge. An IAO charge is an atom's charge in our DFT code's intrinsic atomic orbitals. A distortion includes any shift of whole layers against each other, which so small a cell can exaggerate.", "band_edges_eV": {"HSE06": {"Si": {"valence": 0.0, "conduction": 1.13}, "amorphous Al₂O₃": {"valence": -3.43, "conduction": 2.01}}, "HISS": {"Si": {"valence": 0.0, "conduction": 1.41}, "amorphous Al₂O₃": {"valence": -3.88, "conduction": 2.63}}, "TASK": {"Si": {"valence": 0.0, "conduction": 1.0}, "amorphous Al₂O₃": {"valence": -3.11, "conduction": 3.01}}, "r²SCAN": {"Si": {"valence": 0.0, "conduction": 0.76}, "amorphous Al₂O₃": {"valence": -2.83, "conduction": 1.54}}, "G₀W₀ from HSE06, in the bulk crystal, on HSE06's scale, with no like correction to the defect's levels": {"known_error": "G₀W₀'s edges aren't shown to be better than the hybrids'. It has no vertex terms or vibrations, its gap of Si is 1.41 eV, or 26% over the 1.12 measured at room temperature, and a start from r²SCAN made seven crystals' gaps 6 to 15% narrower.", "Si": {"valence": -0.55, "conduction": 0.86}}}, "lowest held charges as the Fermi level rises through the gap of Si": {"HSE06": ["0"], "HISS": ["0"], "TASK": ["0"], "r²SCAN": ["0"]}, "charge_transition_levels": [{"charges": "0/−1", "eV": {"HSE06": 2.09, "HISS": 2.45, "TASK": 1.74, "r²SCAN": 1.69}, "against Si": {"over the conduction edge": ["HSE06", "HISS", "TASK", "r²SCAN"]}, "in_HSE06": {"both_charges_can_be_the_lowest": false, "mass_weighted_distortion_angstrom_root_u": 9.8, "note": "The two charges differ in their bonds, so the distortion and any relaxation energy include that rebonding, which may have a barrier.", "from the edges of Si, eV": {"over_valence": 2.09, "under_conduction": -0.97}, "from the edges of amorphous Al₂O₃, eV": {"over_valence": 5.52, "under_conduction": -0.08}, "eV in a cell of twice the area": 2.2}}, {"charges": "0/−2", "eV": {"HSE06": 1.33, "HISS": 1.62, "TASK": 1.04, "r²SCAN": 1.05}, "against Si": {"over the conduction edge": ["HSE06", "HISS", "TASK", "r²SCAN"]}, "in_HSE06": {"both_charges_can_be_the_lowest": true, "mass_weighted_distortion_angstrom_root_u": 16.1, "note": "The two charges differ in their bonds, so the distortion and any relaxation energy include that rebonding, which may have a barrier.", "from the edges of Si, eV": {"over_valence": 1.33, "under_conduction": -0.2}, "from the edges of amorphous Al₂O₃, eV": {"over_valence": 4.76, "under_conduction": 0.68}, "eV in a cell of twice the area": 1.49}}, {"charges": "−1/−2", "eV": {"HSE06": 0.57, "HISS": 0.79, "TASK": 0.34, "r²SCAN": 0.4}, "against Si": {"in the gap": ["HSE06", "HISS", "TASK", "r²SCAN"]}, "in_HSE06": {"both_charges_can_be_the_lowest": false, "mass_weighted_distortion_angstrom_root_u": 13.6, "note": "The two charges differ in their bonds, so the distortion and any relaxation energy include that rebonding, which may have a barrier.", "from the edges of Si, eV": {"over_valence": 0.57, "under_conduction": 0.56}, "from the edges of amorphous Al₂O₃, eV": {"over_valence": 4.0, "under_conduction": 1.44}, "at the fixed atoms of charge −1": {"relaxation_energy_eV": 0.51}, "eV in a cell of twice the area": 0.77}}], "U = E(q+1) + E(q−1) − 2E(q), in eV, by q": {"−1": {"HSE06": -1.52, "HISS": -1.66, "TASK": -1.4, "r²SCAN": -1.29}}, "charge_states": [{"charge": "0", "formation_energy_eV": {"HSE06": -3.58, "HISS": -3.94, "r²SCAN": -3.72}, "in_HSE06": {"net_spin_moment_mu_B": 0, "atoms": [{"atom": "O256", "bonds_angstrom": {"Si2": 1.626, "Si9": 1.662}, "bond_angles_degrees": [133.2], "iao_charge": -0.89}, {"atom": "Si2", "bonds_angstrom": {"H120": 1.482, "O256": 1.626, "O116": 1.634, "Si10": 2.301}, "bond_angles_degrees": [106.3, 106.9, 109.0, 109.0, 111.9, 113.5], "iao_charge": 1.16, "iao_charge_in_the_clean_stack": 0.67}, {"atom": "Si9", "bonds_angstrom": {"O256": 1.662, "Si1": 2.325, "Si18": 2.333, "Si17": 2.371}, "bond_angles_degrees": [95.5, 100.1, 107.8, 113.5, 118.2, 121.0], "iao_charge": 0.47, "iao_charge_in_the_clean_stack": -0.14}], "new_bonds_angstrom": {"Si2–O256": 1.63, "Si9–O256": 1.66, "Al151–O203": 1.97}, "broken_bonds_angstrom": {"Si2–Si9": 3.02}, "largest_move_of_a_host_atom_angstrom": {"within 5 Å": 1.0, "beyond": 0.84}, "included_correction_for_periodic_images_eV": -0.01, "near_atoms_angstrom": {"O256": [0.0, 0.0, 0.0], "Si2": [0.52, 1.49, -0.37], "Si9": [-0.87, -0.62, 1.28], "H120": [1.37, 1.36, -1.58], "O116": [-0.76, 2.44, -0.72], "O147": [-0.62, 0.54, -2.8], "Si1": [-2.51, -1.61, -0.03], "O119": [-1.82, -1.81, -1.55], "Si18": [0.58, -1.91, 2.57], "Si10": [1.88, 2.36, 1.27], "Al182": [-2.25, -0.18, -2.45], "Si17": [-2.2, 0.87, 2.55], "O117": [-3.41, -0.34, -0.74], "Al145": [0.53, -0.58, -3.66], "Al163": [-0.76, -3.08, -2.29], "Si3": [-2.03, 3.38, -0.21], "Si12": [2.03, -3.22, 1.26]}}, "change of HSE06's formation energy in a cell of twice the area, eV": -0.16, "higher_forms_without_the_electronic_search": {"r²SCAN": [{"eV_higher": 0.23, "net_spin_moment_mu_B": 0, "new_bonds_angstrom": {"Si2–O147": 1.74, "Si2–O256": 1.63, "Si10–H120": 1.51, "Al145–O256": 1.79, "Al151–O203": 1.93}, "broken_bonds_angstrom": {"Si2–Si10": 3.28, "Si2–H120": 1.93, "Al145–O147": 2.53, "O152–Al162": 2.66}}, {"eV_higher": 0.83, "net_spin_moment_mu_B": 0, "new_bonds_angstrom": {"Si2–O147": 1.68, "Si2–Al182": 2.39, "Si2–O256": 1.64, "Si9–O256": 1.68, "Si10–H120": 1.46, "Al133–O142": 2.28, "Al151–O203": 1.92}, "broken_bonds_angstrom": {"Si2–Si9": 2.87, "Si2–Si10": 3.96, "Si2–H120": 2.6, "O147–Al182": 3.22}}, {"eV_higher": 1.81, "net_spin_moment_mu_B": 0, "new_bonds_angstrom": {"Si2–O256": 1.62, "Al145–O256": 1.86, "Al151–O203": 1.94, "O227–Al253": 2.06}, "broken_bonds_angstrom": {"Si2–Si9": 3.39}}]}}, {"charge": "−1", "formation_energy_eV": {"HSE06": -1.49, "HISS": -1.49, "r²SCAN": -2.02}, "in_HSE06": {"net_spin_moment_mu_B": 1, "atoms": [{"atom": "O256", "bonds_angstrom": {"Si2": 1.621, "Al145": 1.838}, "bond_angles_degrees": [120.2], "iao_charge": -0.91}, {"atom": "Si9", "bonds_angstrom": {"Si1": 2.322, "Si17": 2.326, "Si18": 2.331}, "bond_angles_degrees": [100.1, 117.5, 118.2], "iao_charge": -0.07, "iao_charge_in_the_clean_stack": -0.14}, {"atom": "Si2", "bonds_angstrom": {"H120": 1.486, "O256": 1.621, "O116": 1.677, "Si10": 2.364}, "bond_angles_degrees": [97.5, 100.0, 105.2, 107.2, 117.3, 124.8], "iao_charge": 1.15, "iao_charge_in_the_clean_stack": 0.67}], "new_bonds_angstrom": {"Si2–O256": 1.62, "Al145–O256": 1.84, "Al151–O203": 1.93}, "broken_bonds_angstrom": {"Si2–Si9": 3.2}, "largest_move_of_a_host_atom_angstrom": {"within 5 Å": 1.97, "beyond": 0.95}, "hirshfeld_spins": {"Si9": 0.47}, "hyperfine_couplings_MHz": [{"atom": "Si9", "isotope": "Si-29", "isotropic": -280.9, "principal_values": [-409.9, -217.5, -215.3]}, {"atom": "Si27", "isotope": "Si-29", "isotropic": -40.4, "principal_values": [-49.6, -36.6, -34.9]}, {"atom": "Si1", "isotope": "Si-29", "isotropic": 19.1, "principal_values": [14.1, 20.7, 22.5]}, {"atom": "O256", "isotope": "O-17", "isotropic": -9.8, "principal_values": [-17.8, -5.9, -5.7]}], "localised_orbitals": [{"eV": 1.14, "spin": "down", "filling": 0.0, "share_on_the_near_atoms": 0.47, "largest_shares": {"Si9": 0.35}}], "included_correction_for_periodic_images_eV": 0.04, "near_atoms_angstrom": {"Si2": [0.56, 1.36, -0.74], "O256": [0.98, -0.06, -1.38], "Si9": [-0.91, -0.54, 1.37], "O116": [-1.02, 1.85, -0.42], "Si1": [-2.47, -1.52, -0.04], "O119": [-1.81, -1.72, -1.55], "Si10": [1.82, 2.14, 1.11], "O147": [-0.78, 0.76, -2.88], "H120": [0.96, 2.42, -1.71], "Si18": [0.56, -1.93, 2.53], "Al145": [0.69, -0.4, -3.16], "Al182": [-2.29, -0.09, -2.48], "O117": [-3.46, -0.32, -0.73], "Si17": [-2.3, 0.83, 2.64], "Si3": [-2.06, 3.12, -0.14], "Al163": [-0.69, -2.97, -2.27], "Si12": [1.98, -3.29, 1.24]}}, "change of HSE06's formation energy in a cell of twice the area, eV": -0.05}, {"charge": "−2", "formation_energy_eV": {"HSE06": -0.92, "HISS": -0.69, "r²SCAN": -1.62}, "in_HSE06": {"net_spin_moment_mu_B": 0, "atoms": [{"atom": "O256", "bonds_angstrom": {"Al145": 1.717, "Al163": 1.765}, "bond_angles_degrees": [98.2], "iao_charge": -0.99}, {"atom": "O117", "bonds_angstrom": {"Si1": 1.619, "Si6": 1.634}, "bond_angles_degrees": [155.9], "iao_charge": -0.9, "iao_charge_in_the_clean_stack": -0.84}, {"atom": "Al182", "bonds_angstrom": {"O147": 1.829, "O207": 1.859, "O119": 1.866, "O142": 1.868, "O176": 1.951}, "iao_charge": 1.34, "iao_charge_in_the_clean_stack": 1.35}, {"atom": "Al145", "bonds_angstrom": {"O256": 1.717, "O176": 1.756, "O217": 1.76, "O147": 1.863}, "bond_angles_degrees": [86.0, 90.7, 109.3, 115.5, 118.9, 128.1], "iao_charge": 1.34, "iao_charge_in_the_clean_stack": 1.4}, {"atom": "O152", "bonds_angstrom": {"Al253": 1.831, "Al162": 1.851, "Al172": 1.851}, "bond_angles_degrees": [107.4, 117.5, 118.9], "iao_charge": -0.9, "iao_charge_in_the_clean_stack": -0.87}], "new_bonds_angstrom": {"Al145–O256": 1.72, "Al151–O203": 1.92, "Al163–O256": 1.77, "O176–Al182": 1.95}, "broken_bonds_angstrom": {"O117–Al182": 3.13, "Al145–O152": 2.6}, "largest_move_of_a_host_atom_angstrom": {"within 5 Å": 1.1, "beyond": 0.48}, "included_correction_for_periodic_images_eV": 0.17, "near_atoms_angstrom": {"Si2": [0.24, 1.12, 0.11], "H120": [1.14, 0.51, -0.89], "Si9": [-0.97, -0.5, 1.27], "O116": [-0.86, 2.19, -0.49], "O147": [-0.32, 0.61, -2.69], "O256": [0.87, -2.01, -1.74], "Si1": [-2.58, -1.54, -0.12], "O119": [-1.97, -1.72, -1.66], "Si18": [0.47, -1.9, 2.48], "Al145": [0.82, -0.83, -2.99], "Si10": [1.76, 2.32, 1.35], "Al182": [-1.84, -0.37, -2.94], "Si17": [-2.37, 0.83, 2.62], "Al163": [-0.56, -2.93, -2.21], "O117": [-3.75, -0.49, -0.46], "Si3": [-2.1, 3.22, -0.11], "Si12": [1.83, -3.26, 1.1], "O176": [-0.56, -1.62, -3.71], "Al253": [-0.21, 1.93, -3.85], "O142": [-3.0, 1.09, -3.01], "O217": [2.36, -0.83, -3.85], "Si6": [-4.98, 0.55, -0.12], "O152": [0.61, 0.79, -5.01], "O207": [-2.62, -0.86, -4.56], "Al172": [2.46, 0.64, -4.98], "Al162": [0.1, 0.86, -6.79]}}, "change of HSE06's formation energy in a cell of twice the area, eV": 0.15, "higher_forms_without_the_electronic_search": {"HSE06": [{"eV_higher": 0.09, "net_spin_moment_mu_B": 0, "new_bonds_angstrom": {"Si2–O256": 1.66, "Al145–O256": 1.8, "Al151–O203": 1.93}, "broken_bonds_angstrom": {"O227–Al253": 2.76}}], "r²SCAN": [{"eV_higher": 0.07, "net_spin_moment_mu_B": 0, "new_bonds_angstrom": {"Al145–O256": 1.81, "Al151–O203": 1.94, "Al160–O256": 2.01, "Al163–O256": 1.79, "O176–Al182": 1.96}, "broken_bonds_angstrom": {"O117–Al182": 3.0}}, {"eV_higher": 0.5, "net_spin_moment_mu_B": 0, "new_bonds_angstrom": {"Si12–O256": 1.83, "Al145–O256": 1.83, "Al151–O203": 1.87, "Al163–O256": 1.95, "O176–Al182": 2.12}, "broken_bonds_angstrom": {"Si12–Si23": 3.11, "O117–Al182": 3.0, "Al145–O152": 2.85}}]}}], "to_add_to_HSE06's_formation_energies_eV": {"with O from amorphous Al₂O₃ that is in equilibrium with the element Al": 5.0}, "charges_tried_and_not_held": {"HSE06": {"+1": "a hole lay in the stack's own filled states, wholly or in part"}, "r²SCAN": {"+1": "a hole lay in the stack's own filled states, wholly or in part"}}, "agreement_of_the_functionals": {"formation_energies_of_one_sign": "3 of 3"}, "run_times": ["r²SCAN relaxation in our DFT code (255 atoms): 63 s on 16 vCPUs (AMD EPYC).", "search of the defect's forms with the learned potential PET-MAD, 2 runs (256 atoms): 579 to 848 s each on 16 vCPUs (Intel Xeon).", "r²SCAN single point with a search for lower states in our DFT code (255 atoms): 123 s on 16 vCPUs (AMD EPYC).", "r²SCAN rough single points on the proposed forms in our DFT code, 7 runs (256 atoms): 59 to 133 s each on 16 vCPUs (AMD EPYC 9755, Intel Xeon).", "r²SCAN relaxation in our DFT code, 23 runs (255 to 256 atoms): 10 to 18 s each on one H100.", "relaxations with a learned potential, and not DFT, 6 runs (256 atoms): 9 to 19 s each on one shared H100.", "r²SCAN single point with a search for lower states in our DFT code, 3 runs (256 atoms): 11 to 12 s each on one H100.", "HSE06 relaxation in our DFT code (255 atoms): 289 s on 16 vCPUs (AMD EPYC).", "HSE06 single point with a search for lower states in our DFT code (255 atoms): 433 s on 32 vCPUs (AMD EPYC).", "HSE06 relaxation in our DFT code, 8 runs (256 to 511 atoms): 14 to 63 s each on one H100.", "HSE06 single point with a search for lower states in our DFT code, 5 runs (256 atoms): 32 to 46 s each on one H100.", "HISS single point with a search for lower states in our DFT code, 3 runs (256 atoms): 47 to 49 s each on one H100.", "HISS single point with a search for lower states in our DFT code (255 atoms): 512 s on 32 vCPUs (AMD EPYC).", "TASK single point with a search for lower states in our DFT code, 3 runs (256 atoms): 11 to 13 s each on one H100.", "TASK single point with a search for lower states in our DFT code (255 atoms): 87 s on 16 vCPUs (AMD EPYC).", "HSE06 relaxation in our DFT code (510 atoms): 31 s on one H200."]}